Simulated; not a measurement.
{"step": "N2* → 2 N*", "face": "η₂-CuAl(001)", "about": "Part of a network of reactions for the thermal atomic layer deposition of CuAl on itself. The slab was cut from the crystal at rev-vdW-DF2's lattice (a = 12.064, b = 4.085, c = 6.914 Å), and is 11.3 Å thick, with its lowest 70% of atoms held and Al and Cu outermost. That cell is monoclinic, with β = 124.9°. In rev-vdW-DF2 it had the lowest surface energy of 43 endings of 6 low-index faces that aren't polar, each in its smallest cell, at chemical potentials midway between those of the film's equilibria with its two neighbouring solids. In rev-vdW-DF2's tests of this slab with Cl, CO and an adatom, a finer k-mesh than the energies' moved an energy of adsorption by up to 0.02 eV (1.6%), a wider cell (where the site was the same) by 0.01 eV (1.1%), and more held layers by 0.05 eV (3.6%), where the percentages are of those energies' mean size. The film is taken to be this form of the crystal, though it may grow in another, or be amorphous.", "method": "Plane-wave PAW DFT in our DFT code. rev-vdW-DF2 made the structures and vibrations, from starts that learned potentials proposed, and r²SCAN+rVV10, optB88-vdW and RPBE are single points on those structures. optB88-vdW is close kin to rev-vdW-DF2, so their agreement shows little, and RPBE has no dispersion, so it binds large fragments too weakly. A star marks what is adsorbed. Each fragment is alone in its cell on a clean face, where a film that grows is crowded and rough. Energies are electronic, with no zero-point energy unless they say so. The slab is Al60Cu55, with its lowest 80 atoms held, in a cell of 1.23 nm² by 25 Å, with a dipole correction. Its k-mesh is 2×2 shifted for structures and 3×3 shifted for energies, which are extrapolated from a Gaussian smearing of 0.2 eV. Each energy had a search for lower electronic states. rev-vdW-DF2's also tested for a magnet, and the other methods have spin only where it found one. Wavenumbers are with the slab held still, so by the reduced mass the stretch of a bond to one of its atoms is too low, by up to about half where that atom is much the lighter. Reactants and products are each at their lowest found, and apart, from runs that aren't among those timed here. Free molecules and solids were relaxed in rev-vdW-DF2 too, in cells and meshes of their own, and each method has one cutoff for them and the slab. Atoms count as bonded within 1.22 times the sum of their covalent radii plus 0.1 Å, and hollows of different stacking aren't told apart.", "search": "The learned potential PET-MAD began 18 scans and 40 guesses with the bonds half made, and refined the lowest, which it also tried at 24 other places. Another learned potential climbed from 32 copies of the lowest tops. DFT tried 2 of the lowest paths, and a lower one may exist. Moves between sites and conformers are taken to be faster than the step. One calculator jumped between all these structures, which is the likely cause of any warning on its trajectory's energy.", "known_errors": ["Against 15 barriers of small molecules on Ru, Rh, Ir and NiAl, derived from measurements (three are those of functionals that match molecular beams, one of them RPBE), the mean absolute error was 0.41 eV (46% of the mean size) in rev-vdW-DF2, 0.50 (55%) in r²SCAN+rVV10, 0.35 (39%) in optB88-vdW and 0.16 (18%) in RPBE. On average rev-vdW-DF2 put the 7 from the gas 0.56 eV (77%) too low, the 5 splittings on the surface 0.29 eV (31%) too low and the 3 recombinations 0.28 eV (22%) too high. In rev-vdW-DF2, 29 differences between them of over 0.2 eV (0.87 on average) were 58% off, and 86% had the right sign. So rev-vdW-DF2 missed our pass mark (0.2 eV and 25%, with differences under 50% off and 85% right in sign). RPBE met it. Trends between faces are barely tested. No measured case had a halogen, a precursor or a large ligand, or was on Mo or a silicide.", "A random 162 steps were searched again on PET-MAD alone, about three times as hard and from another seed. In rev-vdW-DF2 its top was over 0.1 eV lower (about 14% of a typical barrier) in 24, and that much higher in 11. Only 10 of the lower ones were converged saddles that lead to the products, and those were at most 0.5 eV lower.", "As a test of the program alone, VASP made r²SCAN+rVV10 single points on the same structures for 1099 steps of smaller fragments without spin. Its barriers differed from our DFT code's by a mean 0.004 eV (0.6% of their mean size), and by at most 0.03."], "outcome": "The top is a saddle that was converged on DFT's forces, with a negative curvature along its mode. DFT relaxations from its two sides gave the structures before and after it. Those could stop at 0.05 eV/Å, so either may be a shelf and no true minimum.", "top_above_the_reactants_eV": {"rev-vdW-DF2": 1.56, "r²SCAN+rVV10": 1.72, "optB88-vdW": 1.45, "RPBE": 2.1, "range": "0.65 eV, 38% of their mean size (0.27 eV without RPBE)"}, "top_above_the_free_molecule_eV": {"rev-vdW-DF2": 1.35, "r²SCAN+rVV10": 1.49, "optB88-vdW": 1.21, "RPBE": 2.2, "range": "0.99 eV, 63% of their mean size (0.28 eV without RPBE)", "signs": "agree"}, "reaction_energy_eV": {"rev-vdW-DF2": -0.7, "r²SCAN+rVV10": -0.88, "optB88-vdW": -0.84, "RPBE": -0.18, "range": "0.70 eV, 108% of their mean size (0.18 eV without RPBE)", "signs": "agree"}, "rates": {"about": "By transition-state theory, at kT/h over the highest in free energy of the top and the two sides, with no tunnelling, diffusion or count of equivalent paths. Where two fragments meet, a constant is per site, and is to be multiplied by both coverages. The adsorbate's atoms vibrate harmonically on a rigid slab, with imaginary modes and those under 50 cm⁻¹ raised to that, which understates the entropy of what is loosely bound.", "°C": [200, 300, 400], "forward": {"rev-vdW-DF2_zero_point_change_to_the_top_eV": -0.05, "rev-vdW-DF2_prefactor_over_the_top_at_300_°C_per_s": "2.2e+11", "log10_rate_constant_per_s": {"rev-vdW-DF2": [-4.7, -1.9, 0.1], "r²SCAN+rVV10": [-6.4, -3.3, -1.1], "optB88-vdW": [-3.5, -1.0, 0.9], "RPBE": [-10.4, -6.6, -4.0], "range": [6.9, 5.6, 4.9], "range_without_RPBE": [2.9, 2.3, 2.0]}}, "backward": {"rev-vdW-DF2_zero_point_change_to_the_top_eV": -0.04, "rev-vdW-DF2_prefactor_over_the_top_at_300_°C_per_s": "1.1e+13", "log10_rate_constant_per_s": {"rev-vdW-DF2": [-10.6, -6.4, -3.5], "r²SCAN+rVV10": [-14.2, -9.4, -6.0], "optB88-vdW": [-11.0, -6.8, -3.8], "RPBE": [-10.8, -6.6, -3.6], "range": [3.6, 3.0, 2.5], "range_without_RPBE": [3.6, 3.0, 2.5]}}, "from_the_gas": {"about": "Of an ideal gas that is trapped at every collision, and then either leaves or takes this step, on 15 sites a nm².", "collisions_per_site_and_s_at_10_Pa": [15000.0, 14000.0, 13000.0], "log10_chance_per_collision": {"rev-vdW-DF2": [-17.7, -15.2, -13.3], "r²SCAN+rVV10": [-19.2, -16.4, -14.4], "optB88-vdW": [-16.1, -13.9, -12.2], "RPBE": [-26.8, -22.6, -19.7], "range": [10.7, 8.7, 7.5], "range_without_RPBE": [3.1, 2.5, 2.2]}}}, "in_rev-vdW-DF2": {"apart": {"N2*": "N to 1 Al", "N*": "N to 2 Al and 2 Cu"}, "along_the_path": {"before": {"eV_against_the_top_on_the_structures_mesh": -1.06, "parting_N1–N2_Å": 1.36, "bonded": "N to 1 Al and 1 Cu; N to 2 Al"}, "top": {"eV_against_the_top_on_the_structures_mesh": 0.0, "parting_N1–N2_Å": 1.97, "bonded": "N to 2 Al and 2 Cu; N to 2 Al"}, "after": {"eV_against_the_top_on_the_structures_mesh": -2.21, "parting_N1–N2_Å": 2.83, "bonded": "N to 3 Al and 2 Cu (×2)"}}, "at_the_top": {"bonds_to_the_slab_Å": {"N1–Al(s)": [1.88, 2.12], "N1–Cu(s)": [1.94, 2.21], "N2–Al(s)": [1.84, 1.84]}, "bader_charge_e": -2.93, "bader_charges_e": {"N1": -1.45, "N2": -1.48}, "work_function_eV": {"clean": 4.09, "with_it": 4.29}, "d_band_centre_of_the_bonded_atoms_when_clean_eV": -3.59, "largest_move_of_a_slab_atom_Å": 0.42, "wavenumbers_cm-1": "393i 195 285 375 496 717", "structure_Å": "N1 0.00 0.00 0.76; N2 -0.24 1.96 0.73; Cu(s) 0.14 0.55 -1.37; Cu(s) -1.08 -1.35 -0.10; Al(s) -1.80 1.05 0.36; Al(s) 1.53 -0.96 0.24; Al(s) 1.33 2.68 0.09"}}, "notes": ["In RPBE the reactant lies above the free molecule at this structure, so that method's rates here mean little.", "No barrier was sought between the gas and its adsorbed state."], "run_times": ["a search for a fragment's poses with the learned potential PET-MAD (117 atoms): 302 s on 16 vCPUs (Intel Xeon).", "a search for a step's saddles with the learned potential PET-MAD (117 atoms): 2,291 s on 16 vCPUs (Intel Xeon).", "rev-vdW-DF2 search for a saddle and its ends in our DFT code, with the learned potential PET-MAD choosing the steps (117 atoms): 1,179 s on 16 vCPUs (AMD EPYC).", "rev-vdW-DF2 relaxation of a slab in our DFT code (115 atoms): 109 s on 16 vCPUs (Intel Xeon).", "rev-vdW-DF2 single point on a slab in our DFT code, with a search for lower electronic states, 3 runs (115 to 117 atoms): 31 to 521 s each on 16 vCPUs (AMD EPYC).", "r²SCAN+rVV10 single point on a slab in our DFT code, with a search for lower electronic states, 2 runs (115 to 117 atoms): 564 to 998 s each on 16 vCPUs (Intel Xeon).", "optB88-vdW single point on a slab in our DFT code, with a search for lower electronic states, 2 runs (115 to 117 atoms): 45 to 122 s each on 16 vCPUs (AMD EPYC, Intel Xeon).", "RPBE single point on a slab in our DFT code, with a search for lower electronic states, 2 runs (115 to 117 atoms): 65 to 153 s each on 16 vCPUs (AMD EPYC, Intel Xeon).", "searches for saddles and their ends with a learned potential, and not DFT (117 atoms): 38 s on one shared H100.", "rev-vdW-DF2 force constants of an adsorbate by finite differences in our DFT code (117 atoms): 220 s on 16 vCPUs (Intel Xeon)."]}